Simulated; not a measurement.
{"formula": "HfNiZn2", "space_group": "Cmcm", "property": "relaxed structure and formation energy", "method": {"name": "r²SCAN", "program": "dft", "known_error": "On alloys and other crystals with few anions or none in our tests, it missed measured formation enthalpies by 0.05 eV per atom and volumes by 1.5% on average. Its competing phases and elements may have used any of our builds. Put on one zero, their energies agreed within 0.13 meV per atom in nine of ten, but about one magnetic run in fifty ended in another state."}, "notes": ["A learned potential took the relaxation's first steps, and DFT finished it. No distortion of lower symmetry was looked for, except any that an order of spins or orbitals brings, so the crystal may be unstable against one.", "The values with spin–orbit coupling rest on a further run, with no atom moved. All the others leave it out.", "The hull is built from a list of measured and predicted phases of these elements, in the same method. Most of those were relaxed by a learned potential and then loosely by DFT, which in a few left the potential's cell as it was.", "In our tests the cohesive energies of 22 transition metals missed by 0.4 eV per atom on average, and a compound carries its elements' errors in proportion.", "The states at the Fermi level are averaged over about 0.1 eV.", "The formation energy is relative to hcp Hf, ferromagnetic fcc Ni and hcp Zn.", "Our list of phases has no other structure of this formula, so none was compared."], "values": {"formation_energy_eV_per_atom": -0.325, "energy_above_hull_meV_per_atom": 34, "cohesive_energy_eV_per_atom": 3.81, "band_gap_eV": 0.0, "states_at_fermi_level_per_eV_per_atom": 0.52, "unenhanced_sommerfeld_coefficient_mJ_per_K2_per_mol_of_atoms": 1.23, "density_g_per_cm3": 10.35, "volume_Å3_per_atom": 14.76, "magnetic_order": "none", "formation_energy_with_spin_orbit_eV_per_atom": -0.324, "band_gap_with_spin_orbit_eV": 0.0, "states_at_fermi_level_with_spin_orbit_per_eV_per_atom": 0.52, "dimensions_of_bonding": 3, "is_polar": false, "nearest_neighbours_Å": {"Ni–Zn": 2.42, "Hf–Ni": 2.58}, "neighbours": {"Hf": "3 Ni (1 at 2.58 and 2 at 2.73 Å), 10 Zn (4 at 2.90, 2 at 2.91 and 4 at 3.02 Å) and 2 Hf at 3.58 Å", "Ni": "6 Zn (2 at 2.42 and 4 at 2.48 Å) and 3 Hf (1 at 2.58 and 2 at 2.73 Å)", "Zn": "3 Ni (1 at 2.42 and 2 at 2.48 Å), 4 Zn (1 at 2.55, 1 at 2.62 and 2 at 2.92 Å) and 5 Hf (2 at 2.90, 1 at 2.91 and 2 at 3.02 Å)"}, "shortest_distances_of_other_pairs_Å": {"Ni–Ni": 3.93}, "lowest_mixture_of_other_formulas": [{"formula": "Hf2Ni2Zn3", "space_group": "C2/m", "share_of_atoms": 0.819, "formation_energy_eV_per_atom": -0.396, "structure_is_by_analogy": true}, {"formula": "Ni2Zn11", "space_group": "I-43m", "share_of_atoms": 0.104, "formation_energy_eV_per_atom": -0.168, "structure_is_from": "the Materials Project"}, {"formula": "Hf6Zn23", "space_group": "Fm-3m", "share_of_atoms": 0.077, "formation_energy_eV_per_atom": -0.219, "structure_is_from": "Alexandria"}], "energy_above_that_mixture_meV_per_atom": 34}, "structure": {"cell": {"a": 3.96, "b": 8.912, "c": 6.692}, "sites": [["Hf", "4c", 0, 0.0719, 0.25], ["Ni", "4c", 0, 0.7824, 0.25], ["Zn", "8f", 0, 0.3631, 0.0546]], "relaxed_in": "r²SCAN", "before_relaxation": {"source": "a calculated one from the Alexandria database", "space_group": "Cmcm", "cell": {"a": 3.972, "b": 8.966, "c": 6.847}, "sites": [["Hf", "4c", 0, 0.0716, 0.25], ["Ni", "4c", 0, 0.7808, 0.25], ["Zn", "8f", 0, 0.3631, 0.0541]]}}, "notes_on_the_results": {"notes": ["No lower state came from starting with parallel or opposed spins."]}, "run_times": {"relaxation_and_ground_state": ["The learned potential PET-OMat, first guess at the structure, which DFT may not use (8 atoms): 10 s on 4 vCPUs (AMD EPYC).", "r²SCAN single point, 8 runs (8 atoms): from 11 s (288 k-points, light settings) to 32 s (288 k-points, spin-polarised, light settings) on 4 vCPUs (AMD EPYC), summing to 2.5 min.", "r²SCAN single point, 4 runs (16 atoms, spin-polarised, light settings): from 15 s (144 k-points) to 31 s (192 k-points) on 16 vCPUs (AMD EPYC), summing to 80 s.", "r²SCAN relaxation (8 atoms, 400 k-points, 6 steps): 10 s on 16 vCPUs (AMD EPYC).", "r²SCAN single point with band energies (8 atoms, 400 k-points, bands at 295 k-points): 11 s on 16 vCPUs (AMD EPYC).", "r²SCAN single point with density of states (8 atoms, 240 k-points, 1,920-point k-mesh for the density of states): 8 s on 16 vCPUs (AMD EPYC).", "r²SCAN+SOC single point with density of states (8 atoms, 240 k-points, 1,920-point k-mesh for the density of states): 38 s on 16 vCPUs (AMD EPYC).", "Together these used 50 vCPU-minutes."]}}